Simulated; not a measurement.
{"formula": "KNdCdCl6", "space_group": "P-31c", "property": "refractive index and optical absorption", "method": {"name": "r²SCAN+rVV10 by independent particles, moved to HSE06's gap, without excitons, local fields, phonons or spin–orbit coupling", "program": "our DFT code", "known_error": "We have no test with 4f electrons held in the core, and in our tests on 54 other crystals with direct gaps over 1.2 eV, it missed the refractive index measured below the gap by 3% on average."}, "notes": ["The 4f electrons of Nd are held in the core, so every transition from or to them is missing, and the real crystal can absorb light below these onsets.", "The onsets rest on HSE06's gap, which is too narrow in such halides, and leave out excitons, which lower a real edge and so take back part of that error. In our tests on five, that gap lay from 1.5 eV under the measured edge of absorption to 0.3 above it.", "The remaining notes are on the crystal's structure and ground state.", "Nd is calculated as trivalent, with its 4f electrons held in the core, so their moment and levels are left out. Its PAW file is pslibrary's, regenerated with an added f projector that was set by agreement with VASP.", "The gap in r²SCAN+rVV10 is usually too narrow, but the 4f levels that are left out, above all Pr's and Tb's, can really lie inside a wide gap, and make the real one narrower still."], "structure": {"cell": {"a": 6.979, "c": 13.023}, "sites": [["K", "2b", 0, 0, 0], ["Nd", "2c", "1/3", "2/3", 0.25], ["Cd", "2d", "2/3", "1/3", 0.25], ["Cl", "12i", 0.0121, 0.3735, 0.6329]], "relaxed_in": "r²SCAN+rVV10", "starting_structure": "a calculated one from the Alexandria database"}, "values": {"refractive_index_at_long_wavelengths": 1.7, "electronic_permittivity": 2.88, "refractive_index_at_589_nm": 1.72, "refractive_index_at_589_nm_by_polarisation": {"across c": 1.73, "along c": 1.71}, "birefringence_at_long_wavelengths": 0.024, "birefringence_at_589_nm": 0.026, "abbe_number": 38, "onset_of_direct_absorption_at_1_per_μm_eV": 5.75, "onset_above_band_gap_eV": 0.02, "onset_of_direct_absorption_at_10_per_μm_eV": 6.1, "direct_absorption_at_589_nm_per_μm": 0, "efficiency_of_an_ideal_solar_cell_0.5_μm_thick_by_direct_absorption_percent": 0.0}, "ground_state": {"method": "r²SCAN+rVV10", "program": "our DFT code", "energy_above_hull_meV_per_atom": 69, "magnetic_order_without_4f_moments": "none"}, "notes_on_the_results": {"notes": ["Every transition is moved up by 0.84 eV, which makes the least direct gap 5.74 eV, as in HSE06. That is also its band gap.", "The transition across r²SCAN+rVV10's least direct gap, at Γ, is weak: its Kane energy 2|p|²/m is 0.33 eV, as a mean over polarisations (0.49 across c and 0.00 along c). Several states lie at each end, and the Kane energy is summed over those at one end. The first transition at that point whose mean Kane energy is 1 eV or more lies 0.34 eV higher.", "Some polarisation reaches 1 per μm at 5.74 eV, and at 5.86 eV all of them do, a spread of 0.12 eV. By axis, it is first reached at 5.74 eV across c and 5.86 eV along c.", "Up to 13 eV, the mean ε₂, smoothed by 0.1 eV, has peaks of 2.7 at 7.1 eV, 2.6 at 7.8 eV and 6.1 at 9.0 eV."]}, "run_times": {"this_property": ["Our DFT code, HSE06 single point with band energies (18 atoms, 12 k-points, bands at 5 k-points): 2.5 min on 16 vCPUs (Intel Xeon).", "Our DFT code, r²SCAN+rVV10 single point with independent-particle optics (18 atoms, 48 k-points, 188 bands, k·p interpolation between the k-points): 2.0 min on 4 vCPUs (Intel Xeon).", "Our DFT code, r²SCAN+rVV10 single point with independent-particle optics (18 atoms, 48 k-points, 1 k-point for the optics, 63 empty bands): 59 s on 4 vCPUs (Intel Xeon).", "Together these used 53 vCPU-minutes."]}}